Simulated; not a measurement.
{"material": "amorphous SiO₂/largely crystalline HfO₂ with an oxide layer of 75% Y and 25% Ga", "family": "dipole layers between amorphous silica and largely crystalline hafnia", "design": {"dopant": "Ga", "codopant": "Y", "share": 75}, "added_cations_1e14_per_cm2": {"Ga": 1.81, "Y": 5.44}, "method": "Learned potentials made this structure. NEP89 quenched the two films, and PET-MAD relaxed them, and then, with every mass set to 25 u, melted the middle of the stack at 5000 K, held it at 3200 K for 4.5 ps, cooled it to 1400 K in 9 ps and then to 100 K, and relaxed it. r²SCAN at 500 eV (PAW, Γ point, dipole correction) then relaxed it for up to 12 steps, towards 0.12 eV/Å. Atoms tagged 0 stayed where the potentials put them, and those tagged 2 moved as one body. The undoped stacks' and crystalline oxides' values were calculated beforehand in the DFT code, with the same PAW files. A threshold shift is the vacuum step of a blank, which is the same stack with a layer of HfO₂, less this stack's.", "check_against_measurements": "This method missed its check: for six elements, differences between mean shifts were 0.32 V off, where 0.25 was allowed and predicting no change gives 0.44. That supports a large change's direction, and not its size. The other quantities are unchecked. No measured shift was compared for Ga. Measured with Y alone, in other stacks: −0.14 V for 0.1 nm of its oxide, and −0.22 V for 0.7 nm (Zheng et al., IEEE Transactions on Electron Devices, 2022).", "limits": "There is no silicon channel, gate metal or fixed charge, and the layer was put at the interface by hand. The potentials have no explicit long-range electrostatics. PET-MAD's energies favour large dipoles more than r²SCAN's do, so it probably exaggerates differences between layers. The slab's free faces can set its gap. The melt's height is fixed by an assumed volume for each oxide, which the added thickness mostly repeats.", "note": "This is one small glass. Its step scatters from glass to glass by 0.6 to 1.2 V, depending on the layer, so only the mean of many is a prediction. A state's shares are as the DFT code divides it among the atoms, and another division would give other shares.", "zero_of_the_shifts": "The blank only adds HfO₂ to HfO₂, which should shift nothing, yet its vacuum step lies 0.26 ± 0.05 V from that of the stack with no layer, for an unknown cause. So the zero of these shifts is unsure by about that much, and those from the blank were mostly more negative than the measured ones. This layer's mean shift is negative from the blank and positive from the stack with no layer, so the calculation doesn't show which way it moves a threshold.", "threshold_shift_of_all_cells_V": {"mean": -0.229, "standard_error": 0.067, "cells": 128, "mean_from_the_stack_with_no_layer": 0.036}, "r2SCAN": {"vacuum_step_hafnia_less_silica_eV": -0.623, "slab_gap_eV": 3.723, "highest_filled_state_shares": {"O": 0.96, "Si": 0.0, "Hf": 0.04, "Y": 0.0, "Ga": 0.0}, "lowest_empty_state_shares": {"O": 0.58, "Si": 0.05, "Hf": 0.12, "Y": 0.14, "Ga": 0.12}, "threshold_shift_V": -0.897, "largest_force_left_eV_per_angstrom": 0.054, "dopants": {"Ga": {"effective_coordination_number": 3.86, "oxygen_bond_angstrom": 1.848, "share_of_its_oxygens_on_Si": 0.5, "share_of_its_oxygens_on_Hf": 0.38}, "Y": {"effective_coordination_number": 4.81, "oxygen_bond_angstrom": 2.231, "share_of_its_oxygens_on_Si": 0.42, "share_of_its_oxygens_on_Hf": 0.62}}, "Si_O_Si_bridges": 41, "oxygens_on_one_Si": 14, "O_O_bonds": 0}, "structure_from_the_learned_potentials": {"cell_angstrom": [10.5, 10.5, 29.0], "elements": "O Si O Si O O O Si O O Si Si O O Si Si O Si O Si O O O O O O Si O O Si Si O Si O O O O O O O O O Si O Si Si Si Si O O O O O O O O Si Si O O O O Si Si O O Si O O O O Si O O Hf O Hf O O O O O O O Hf Hf O Hf O O O O O O O O O O O Hf O Hf O O O Hf Hf O Hf O Hf O O O O Hf O O O O O Hf Hf Hf O Hf O Hf O O O O O Hf Hf O Hf Hf Hf O Hf O Hf O Y Y O O O Y O Y O Y Ga O O Ga O O O O Y O", "tags": "10011010111001110001011000111001110010000001100101111000100010110011111012112111111111122212211122222221211122212221212122211111222121122221112211111111111111111111", "positions_angstrom": [[7.898, 0.261, 12.99], [8.084, 5.656, 6.594], [2.458, 1.23, 7.79], [1.986, 0.57, 11.884], [4.039, 6.13, 9.946], [4.621, 7.228, 5.499], [2.466, 3.045, 9.838], [8.967, 0.831, 7.178], [2.095, 4.612, 11.909], [5.898, 7.706, 10.309], [2.853, 3.305, 11.379], [7.81, 8.662, 6.795], [7.625, 8.585, 8.428], [6.202, 4.898, 10.599], [5.366, 6.262, 10.857], [6.479, 9.008, 9.503], [8.011, 5.58, 8.222], [2.859, 3.557, 5.761], [8.404, 7.239, 6.267], [5.274, 2.988, 14.627], [5.014, 1.647, 7.237], [8.591, 8.362, 12.597], [0.942, 10.374, 12.925], [6.356, 9.006, 6.163], [0.539, 3.223, 7.958], [4.599, 8.04, 7.962], [5.946, 3.295, 10.83], [9.536, 4.385, 10.351], [7.589, 6.088, 13.172], [5.016, 5.669, 5.913], [3.93, 6.607, 8.388], [6.966, 9.784, 10.909], [1.244, 7.375, 9.285], [1.982, 2.186, 12.242], [9.648, 1.973, 6.229], [4.716, 5.544, 7.491], [1.288, 0.591, 10.42], [10.43, 6.488, 8.946], [6.643, 5.344, 5.829], [5.637, 10.237, 8.752], [2.336, 6.854, 8.146], [2.965, 3.714, 7.372], [6.07, 1.26, 8.384], [7.192, 2.675, 11.603], [6.116, 5.75, 13.731], [10.417, 3.417, 6.44], [4.815, 8.59, 6.433], [8.364, 9.754, 11.813], [9.85, 0.458, 8.473], [8.4, 6.684, 10.63], [5.094, 6.356, 12.505], [2.219, 10.348, 15.319], [1.676, 7.305, 10.83], [3.967, 4.629, 5.166], [7.546, 1.38, 7.736], [0.984, 8.976, 9.038], [1.09, 9.673, 14.375], [3.644, 0.997, 6.648], [3.87, 9.921, 6.218], [9.304, 4.615, 6.209], [4.457, 3.188, 11.559], [1.226, 3.705, 5.457], [9.104, 5.692, 9.497], [8.689, 6.793, 12.217], [8.76, 9.914, 6.39], [3.258, 1.998, 5.401], [0.173, 10.218, 9.631], [5.831, 1.621, 13.864], [5.841, 2.389, 9.502], [10.097, 6.099, 12.592], [9.561, 9.947, 10.792], [2.073, 2.758, 8.325], [1.82, 8.197, 14.238], [3.278, 9.083, 22.012], [6.866, 9.433, 19.794], [6.494, 5.801, 18.41], [1.526, 7.969, 22.298], [3.662, 6.168, 18.916], [0.12, 0.236, 18.213], [3.219, 2.224, 18.653], [1.509, 8.357, 20.121], [8.534, 2.934, 20.218], [6.315, 0.595, 18.695], [6.071, 4.125, 13.752], [3.255, 8.489, 15.821], [3.016, 4.131, 19.333], [4.904, 9.198, 14.761], [10.276, 0.056, 23.401], [8.525, 4.153, 23.827], [5.024, 4.153, 23.834], [5.054, 3.567, 19.965], [8.528, 1.347, 23.776], [1.528, 9.407, 23.824], [4.696, 8.06, 17.293], [7.002, 3.061, 18.293], [10.171, 9.582, 15.108], [10.275, 9.083, 22.011], [8.524, 9.405, 23.826], [5.025, 6.596, 23.777], [3.277, 5.303, 23.403], [10.273, 1.306, 21.816], [3.278, 0.052, 23.403], [1.523, 6.597, 23.769], [8.612, 0.087, 19.888], [1.522, 1.349, 23.773], [10.218, 9.262, 19.681], [10.338, 4.042, 19.452], [1.458, 3.186, 20.263], [6.776, 0.054, 23.403], [3.278, 3.833, 22.012], [8.524, 2.718, 22.301], [8.528, 8.105, 20.172], [6.772, 3.834, 22.013], [3.278, 1.306, 21.821], [5.026, 9.404, 23.83], [8.362, 1.552, 18.525], [6.77, 6.557, 21.821], [1.354, 2.772, 16.27], [6.773, 9.085, 22.011], [9.834, 8.289, 17.916], [10.275, 6.555, 21.816], [8.524, 7.968, 22.3], [6.774, 5.302, 23.405], [2.458, 4.31, 15.767], [5.023, 8.58, 20.125], [8.374, 6.791, 18.158], [8.952, 5.712, 16.673], [3.317, 8.064, 19.176], [1.528, 4.155, 23.826], [3.277, 6.556, 21.819], [5.029, 1.347, 23.779], [5.807, 6.229, 15.231], [8.527, 6.594, 23.77], [5.106, 2.267, 17.9], [6.962, 4.334, 19.813], [10.277, 3.831, 22.011], [5.026, 7.966, 22.302], [1.527, 2.717, 22.299], [10.277, 5.303, 23.4], [3.15, 6.389, 15.894], [4.933, 6.05, 17.094], [8.205, 0.39, 16.793], [5.025, 2.716, 22.303], [6.774, 1.308, 21.819], [5.349, 10.207, 12.908], [1.726, 6.561, 12.772], [8.817, 5.421, 19.576], [3.474, 10.487, 12.005], [7.141, 8.518, 18.03], [9.819, 3.922, 15.848], [3.712, 3.368, 14.573], [2.119, 0.93, 17.285], [1.316, 4.803, 18.327], [10.392, 3.903, 12.253], [7.631, 2.089, 13.239], [4.007, 4.199, 17.349], [0.965, 4.823, 14.543], [9.701, 9.801, 16.815], [4.393, 0.665, 16.899], [5.874, 2.85, 16.092], [9.055, 3.011, 13.887], [2.45, 9.055, 17.621], [6.117, 9.883, 16.62], [9.707, 2.945, 17.904]]}, "structure_after_r2SCAN": {"cell_angstrom": [10.5, 10.5, 29.0], "elements": "O Si O Si O O O Si O O Si Si O O Si Si O Si O Si O O O O O O Si O O Si Si O Si O O O O O O O O O Si O Si Si Si Si O O O O O O O O Si Si O O O O Si Si O O Si O O O O Si O O Hf O Hf O O O O O O O Hf Hf O Hf O O O O O O O O O O O Hf O Hf O O O Hf Hf O Hf O Hf O O O O Hf O O O O O Hf Hf Hf O Hf O Hf O O O O O Hf Hf O Hf Hf Hf O Hf O Hf O Y Y O O O Y O Y O Y Ga O O Ga O O O O Y O", "tags": "10011010111001110001011000111001110010000001100101111000100010110011111012112111111111122212211122222221211122212221212122211111222121122221112211111111111111111111", "positions_angstrom": [[7.98, 0.341, 12.945], [8.084, 5.656, 6.594], [2.458, 1.23, 7.79], [2.11, 0.645, 11.698], [4.07, 6.138, 9.938], [4.621, 7.228, 5.499], [2.504, 3.123, 9.81], [8.967, 0.831, 7.178], [2.15, 4.664, 11.879], [5.911, 7.751, 10.299], [2.938, 3.387, 11.344], [7.81, 8.662, 6.795], [7.625, 8.585, 8.428], [6.274, 4.948, 10.526], [5.411, 6.293, 10.819], [6.507, 9.034, 9.506], [8.011, 5.58, 8.222], [2.859, 3.557, 5.761], [8.404, 7.239, 6.267], [5.382, 3.108, 14.562], [5.014, 1.647, 7.237], [8.745, 8.407, 12.562], [1.084, 10.411, 12.705], [6.356, 9.006, 6.163], [0.539, 3.223, 7.958], [4.599, 8.04, 7.962], [6.012, 3.351, 10.774], [9.475, 4.361, 10.221], [7.686, 6.155, 13.084], [5.016, 5.669, 5.913], [3.93, 6.607, 8.388], [7.066, 9.802, 10.883], [1.248, 7.374, 9.296], [2.106, 2.224, 12.165], [9.648, 1.973, 6.229], [4.716, 5.544, 7.491], [1.35, 0.707, 10.263], [10.43, 6.488, 8.946], [6.643, 5.344, 5.829], [5.637, 10.237, 8.752], [2.336, 6.854, 8.146], [2.965, 3.714, 7.372], [6.07, 1.26, 8.384], [7.252, 2.7, 11.525], [6.223, 5.838, 13.639], [10.417, 3.417, 6.44], [4.815, 8.59, 6.433], [8.463, 9.803, 11.808], [9.85, 0.458, 8.473], [8.441, 6.744, 10.586], [5.163, 6.394, 12.453], [2.391, 10.588, 15.068], [1.684, 7.302, 10.829], [3.967, 4.629, 5.166], [7.546, 1.38, 7.736], [0.984, 8.976, 9.038], [1.246, 9.843, 14.201], [3.644, 0.997, 6.648], [3.87, 9.921, 6.218], [9.304, 4.615, 6.209], [4.535, 3.286, 11.521], [1.226, 3.705, 5.457], [9.093, 5.725, 9.462], [8.798, 6.837, 12.158], [8.76, 9.914, 6.39], [3.258, 1.998, 5.401], [0.222, 10.253, 9.602], [5.9, 1.741, 13.756], [5.84, 2.402, 9.482], [10.168, 6.056, 12.488], [9.654, 10.042, 10.8], [2.073, 2.758, 8.325], [1.952, 8.362, 14.144], [3.55, 9.5, 21.742], [7.13, 9.761, 19.512], [6.738, 6.209, 18.244], [1.798, 8.386, 22.027], [3.829, 6.514, 18.726], [0.329, 0.593, 17.968], [3.39, 2.595, 18.398], [1.752, 8.732, 19.879], [8.847, 3.334, 19.941], [6.559, 0.94, 18.471], [6.189, 4.221, 13.67], [3.431, 8.757, 15.663], [3.344, 4.479, 19.182], [5.076, 9.423, 14.574], [10.548, 0.473, 23.13], [8.797, 4.571, 23.556], [5.296, 4.57, 23.563], [5.31, 3.884, 19.781], [8.8, 1.765, 23.505], [1.8, 9.825, 23.554], [4.906, 8.417, 17.124], [7.209, 3.434, 18.096], [10.315, 9.845, 14.903], [10.547, 9.5, 21.74], [8.797, 9.822, 23.556], [5.297, 7.013, 23.506], [3.549, 5.72, 23.132], [10.545, 1.723, 21.545], [3.55, 0.47, 23.132], [1.795, 7.014, 23.499], [8.851, 0.445, 19.638], [1.794, 1.766, 23.502], [10.467, 9.63, 19.426], [10.589, 4.419, 19.088], [1.696, 3.673, 20.004], [7.048, 0.471, 23.132], [3.55, 4.251, 21.741], [8.796, 3.135, 22.03], [8.78, 8.47, 19.896], [7.044, 4.252, 21.742], [3.55, 1.724, 21.55], [5.298, 9.821, 23.559], [8.576, 1.915, 18.29], [7.042, 6.974, 21.55], [1.449, 2.982, 16.002], [7.045, 9.502, 21.74], [10.092, 8.627, 17.67], [10.548, 6.973, 21.546], [8.796, 8.386, 22.03], [7.046, 5.72, 23.134], [2.575, 4.594, 15.888], [5.301, 8.922, 19.873], [8.616, 7.159, 17.865], [9.146, 6.03, 16.414], [3.566, 8.432, 18.962], [1.801, 4.572, 23.556], [3.549, 6.974, 21.548], [5.301, 1.764, 23.508], [6.005, 6.405, 15.112], [8.799, 7.012, 23.5], [5.32, 2.54, 17.76], [7.242, 4.724, 19.57], [10.549, 4.249, 21.741], [5.298, 8.384, 22.031], [1.8, 3.135, 22.028], [10.549, 5.72, 23.129], [3.376, 6.683, 15.786], [5.15, 6.398, 16.94], [8.418, 0.78, 16.544], [5.297, 3.133, 22.032], [7.046, 1.726, 21.548], [5.441, 10.379, 12.717], [1.79, 6.599, 12.837], [9.11, 5.794, 19.27], [3.599, 10.573, 11.732], [7.403, 8.898, 17.709], [9.979, 4.206, 15.558], [3.856, 3.555, 14.661], [2.318, 1.233, 17.023], [1.648, 5.023, 17.862], [10.465, 3.895, 11.986], [7.731, 2.191, 13.178], [4.371, 4.524, 17.227], [1.191, 5.214, 14.581], [9.87, 10.15, 16.598], [4.552, 0.919, 16.772], [6.141, 2.885, 15.948], [9.204, 3.131, 13.68], [2.621, 9.37, 17.421], [6.311, 10.268, 16.334], [9.903, 3.301, 17.611]]}, "run_times": ["melt and quench of 2 cells with the learned potential PET-MAD, 64 runs (164 atoms): 2,831 to 5,038 s each on 4 vCPUs (AMD EPYC, Intel Xeon).", "r²SCAN relaxation, 128 runs (164 atoms): 103 to 878 s each on 16 vCPUs (AMD EPYC, Intel Xeon).", "HSE06 single point, 4 runs (164 atoms): 434 to 702 s each on 16 vCPUs (AMD EPYC, Intel Xeon)."]}